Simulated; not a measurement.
{"formula": "Eu2H3Cl", "space_group": "P-3m1", "property": "refractive index and optical absorption", "method": {"name": "r²SCAN by independent particles, moved to HSE06's gap, without excitons, local fields, phonons or spin–orbit coupling", "program": "dft", "known_error": "We have no test on magnets, and in our tests on 54 other crystals with direct gaps over 1.2 eV, it missed the refractive index measured below the gap by 3% on average."}, "notes": ["The onsets share the error of HSE06's gap. In our tests on three rock-salt chalcogenides of divalent europium, HSE06's gap was 1 to 1.5 eV narrower than the measured one, and we have no test on its other compounds.", "The remaining notes are on the crystal's structure and ground state.", "r²SCAN can make the volume of a compound of divalent Eu 5% too small.", "r²SCAN puts europium's filled 4f states too high, so the real gap may be much wider than r²SCAN's.", "r²SCAN can choose the wrong magnetic order, or give one to a crystal that really has none."], "caution": "Some of these results are doubtful; see the notes after them.", "structure": {"cell": {"a": 4.021, "c": 6.755}, "sites": [["Eu", "2d", "1/3", "2/3", 0.2007], ["H", "1a", 0, 0, 0], ["H", "2d", "1/3", "2/3", 0.8457], ["Cl", "1b", 0, 0, 0.5]], "relaxed_in": "r²SCAN", "starting_structure": "a calculated one from the Materials Project"}, "values": {"refractive_index_at_long_wavelengths": 2.38, "electronic_permittivity": 5.67, "refractive_index_at_589_nm": 2.71, "refractive_index_at_589_nm_by_polarisation": {"across c": 2.77, "along c": 2.62}, "birefringence_at_long_wavelengths": 0.193, "birefringence_at_589_nm": 0.15, "abbe_number": null, "onset_of_direct_absorption_at_1_per_μm_eV": 1.62, "onset_above_band_gap_eV": 0.37, "onset_of_direct_absorption_at_10_per_μm_eV": 2.24, "direct_absorption_at_589_nm_per_μm": 7.8, "efficiency_of_an_ideal_solar_cell_0.5_μm_thick_by_direct_absorption_percent": 21.4}, "ground_state": {"method": "r²SCAN", "program": "dft", "energy_above_hull_meV_per_atom": 10, "magnetic_order": "ferromagnetic", "kind_of_order_is_decided_in_this_method": false}, "notes_on_the_results": {"notes": ["Every transition is moved up by 1.15 eV, which makes the least direct gap 1.62 eV, as in HSE06. The band gap in HSE06 is 1.26 eV, and without phonons nothing is absorbed between the two.", "The transition across r²SCAN's least direct gap, at A, is allowed: its Kane energy 2|p|²/m is 3.85 eV, as a mean over polarisations (5.8 across c and 0.00 along c). That is summed over the 2 transitions within about 0.03 eV of the lowest.", "Some polarisation reaches 1 per μm at 1.62 eV, and at 1.97 eV all of them do, a spread of 0.34 eV. By axis, it is first reached at 1.62 eV across c and 1.97 eV along c.", "Up to 9 eV, the mean ε₂, smoothed, has peaks of 5.7 at 2.9 eV and 4.5 at 7.2 eV.", "Light of 589 nm lies above the direct gap, so the index there is the real part of a complex one, which we haven't tested and which can change fast with the wavelength. The mean index doesn't rise from 656 nm to 486, where it is 2.73 and 2.71, so it has no Abbe number.", "Sunlight (AM1.5G) offers 37.3 mA/cm² above the band gap of 1.26 eV, of which a film 500 nm thick on a mirror, with no reflection at its front, absorbs 24.5 by direct transitions. With only the radiative loss of a perfect absorber with that gap, a film's efficiency would be 21.4%. With so indirect a gap a real film also absorbs with a phonon's help, as silicon does, and could be far more efficient. That is as uncertain as the absorption near the edge.", "The shift exceeds the gap that it corrects, so the strength of the absorption near the edge is uncertain. Where that absorption is strong, the index is uncertain too, even at long wavelengths. In a magnet one shift for all transitions is crude, and those within an ion's own shell, which colour many such crystals, are missing. r²SCAN misplaces the f levels of Eu, so the transitions from or to them are unreliable.", "The remaining notes are on the crystal's structure and ground state.", "The magnetic order is undecided, since the lowest states are too close to rank with confidence.", "The gap depends on the order: in r²SCAN and on the same k-points, another state, with opposed spins and no net moment, has a gap that is 0.19 eV wider."]}, "run_times": {"this_property": ["HSE06 single point with band energies (6 atoms, 75 k-points, bands at 3 k-points, spin-polarised): 15 s on 16 vCPUs (AMD EPYC).", "r²SCAN single point with independent-particle optics, 2 runs (6 atoms, 450 k-points, spin-polarised): 39 s (1 k-point for the optics, 32 empty bands) and 3.3 min (45 empty bands) on 4 vCPUs (AMD EPYC).", "Together these used 20 vCPU-minutes."]}}